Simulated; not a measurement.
{"formula": "CaZn2Sn2", "space_group": "C2/m", "property": "relaxed structure and formation energy", "method": {"name": "r²SCAN", "program": "dft", "known_error": "On alloys and other crystals with few anions or none in our tests, it missed measured formation enthalpies by 0.05 eV per atom and volumes by 1.5% on average. Its competing phases and elements may have used any of our builds. Put on one zero, their energies agreed within 0.13 meV per atom in nine of ten, but about one magnetic run in fifty ended in another state."}, "notes": ["A learned potential took the relaxation's first steps, and DFT finished it. No distortion of lower symmetry was looked for, except any that an order of spins or orbitals brings, so the crystal may be unstable against one.", "The values with spin–orbit coupling rest on a further run, with no atom moved. All the others leave it out.", "The hull is built from a list of measured and predicted phases of these elements, in the same method. Most of those were relaxed by a learned potential and then loosely by DFT, which in a few left the potential's cell as it was.", "The states at the Fermi level are averaged over about 0.1 eV.", "The formation energy is relative to fcc Ca, hcp Zn and grey Sn.", "r²SCAN puts grey tin, the reference for Sn, about 0.1 eV per atom too far below white tin, the metal (against the real difference in Mehl et al., arXiv:2010.07168). So a metal's formation energy can be about 0.1 eV too high for each Sn atom, as our fit to measured intermetallics also finds, with a wide scatter. That changes its energy above the hull only where elemental Sn is a competing phase."], "values": {"formation_energy_eV_per_atom": -0.312, "energy_above_hull_meV_per_atom": 58, "cohesive_energy_eV_per_atom": 2.62, "band_gap_eV": 0.0, "states_at_fermi_level_per_eV_per_atom": 0.09, "unenhanced_sommerfeld_coefficient_mJ_per_K2_per_mol_of_atoms": 0.2, "density_g_per_cm3": 5.78, "volume_Å3_per_atom": 23.47, "magnetic_order": "none", "formation_energy_with_spin_orbit_eV_per_atom": -0.312, "band_gap_with_spin_orbit_eV": 0.0, "states_at_fermi_level_with_spin_orbit_per_eV_per_atom": 0.09, "dimensions_of_bonding": 3, "is_polar": false, "nearest_neighbours_Å": {"Zn–Zn": 2.53, "Zn–Sn": 2.69, "Ca–Sn": 3.29}, "neighbours": {"Ca": "8 Sn (2 at 3.29, 4 at 3.52 and 2 at 3.83 Å) and 8 Zn (4 at 3.43 and 4 at 3.83 Å) [2 more Sn at 4.22 Å]", "Zn": "1 Zn at 2.53 Å, 4 Sn (2 at 2.69 and 2 at 2.77 Å) and 4 Ca (2 at 3.43 and 2 at 3.83 Å) [2 more Zn at 3.33 Å]", "Sn": "4 Zn (2 at 2.69 and 2 at 2.77 Å), 1 Sn at 2.89 Å and 3 Ca (1 at 3.29 and 2 at 3.52 Å) [1 more Ca at 3.83 Å]"}, "lowest_mixture_of_other_formulas": [{"formula": "CaZnSn", "space_group": "P6_3mc", "share_of_atoms": 0.549, "formation_energy_eV_per_atom": -0.59, "structure_is_from": "the Materials Project"}, {"formula": "Ca4Zn51", "space_group": "R-3", "share_of_atoms": 0.234, "formation_energy_eV_per_atom": -0.196, "structure_is_from": "the Materials Project"}, {"formula": "Sn", "share_of_atoms": 0.217}], "energy_above_that_mixture_meV_per_atom": 58}, "structure": {"cell": {"a": 6.529, "b": 6.421, "c": 6.374, "beta": 118.55}, "sites": [["Ca", "2a", 0, 0, 0], ["Zn", "4h", 0, 0.197, 0.5], ["Sn", "4i", 0.4271, 0, 0.7475]], "relaxed_in": "r²SCAN", "before_relaxation": {"source": "a calculated one from the Alexandria database", "space_group": "C2/m", "cell": {"a": 6.556, "b": 6.532, "c": 6.4, "beta": 118.06}, "sites": [["Ca", "2a", 0, 0, 0], ["Zn", "4h", 0, 0.1957, 0.5], ["Sn", "4i", 0.4286, 0, 0.7464]]}}, "notes_on_the_results": {"notes": ["Another structure of this formula, one built by analogy with a form of SrZn₂Sn₂, in space group P2_1/m, lies 3 meV per atom below the crystal, which counts as a tie, and has nearly the same volume.", "No lower state came from starting with parallel spins.", "It has no gap, as the valence and conduction bands overlap, by at least 0.61 eV.", "With spin–orbit coupling it has no gap, as the valence and conduction bands overlap by at least 0.60 eV. Without it there is none, as they overlap by at least 0.61 eV. The two overlaps come from different k-points, so a change in them needn't all be the coupling's."]}, "run_times": {"relaxation_and_ground_state": ["The learned potential PET-MAD, first guess at the structure, which DFT may not use (5 atoms): 13 s on 4 vCPUs (AMD EPYC).", "r²SCAN single point, 5 runs (5 atoms): from 7 s (288 k-points, spin-polarised, light settings) to 14 s (768 k-points) on 4 vCPUs (AMD EPYC), summing to 44 s.", "r²SCAN relaxation (5 atoms, 360 k-points, 7 steps): 12 s on 16 vCPUs (AMD EPYC).", "r²SCAN single point with band energies, 2 runs (5 atoms, 360 k-points): 8 s (bands at 521 k-points) and 21 s (bands at 1,816 k-points) on 16 vCPUs.", "r²SCAN single point with band energies, 2 runs (5 atoms, 360 k-points): 6 s (bands at 34 k-points) and 11 s (bands at 30 k-points) on 4 vCPUs.", "r²SCAN single point with density of states (5 atoms, 192 k-points, 1,536-point k-mesh for the density of states): 9 s on 16 vCPUs (Intel Xeon).", "r²SCAN+SOC single point with density of states (5 atoms, 192 k-points, 1,536-point k-mesh for the density of states): 18 s on 16 vCPUs (AMD EPYC).", "r²SCAN+SOC single point with band energies (5 atoms, 192 k-points, bands at 14 k-points): 6 s on 16 vCPUs (AMD EPYC).", "Together these used 25 vCPU-minutes."]}}